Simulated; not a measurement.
{"formula": "TiCoSb", "space_group": "F-43m", "property": "sound speeds, the Debye temperature, and rough estimates of the thermal conductivity", "method": {"name": "Christoffel's equation for sound, starting from the crystal as relaxed in MS2", "program": "VASP 6.6.1", "run_in": "MS2", "by_quantity": ["Debye temperature, longitudinal speed of sound, transverse speed of sound: MS2, from the elastic constants"], "in_general": "The elastic constants, from strained cells in the ground state's own method, give the speeds and the Debye temperature. Cahill's model gives the conductivity of a glass, and Slack's formula a rough one for the crystal, with no scattering calculated and the anharmonicity guessed from Poisson's ratio. In our test on 51 measured crystals, with r²SCAN's elastic constants, Slack's was typically off by a factor of 2.6, either way. The ground state's own program gives the stresses. Our own scripts fit the elastic constants to them, and apply the published formulas."}, "structure": {"cell": {"a": 5.834}, "sites": [["Ti", "4a", 0, 0, 0], ["Co", "4c", 0.25, 0.25, 0.25], ["Sb", "4b", 0.5, 0.5, 0.5]], "relaxed_in": "MS2", "starting_structure": "a calculated one from the Materials Project"}, "values": {"longitudinal_sound_speed_of_a_polycrystal_in_km/s": 5.94, "shear_sound_speed_of_a_polycrystal_in_km/s": 3.35, "Debye_mean_of_the_sound_speeds_in_km/s": 3.72, "highest_sound_speed_in_any_direction_in_km/s": 6.17, "lowest_sound_speed_in_any_direction_in_km/s": 3.16, "acoustic_impedance_of_a_polycrystal_in_MRayl": 45.4, "Debye_temperature_from_the_elastic_constants_in_K": 434, "least_lattice_thermal_conductivity_at_300_K_by_Cahill's_model_in_W/(m_K)": 0.95, "lattice_thermal_conductivity_at_300_K_by_Slack's_formula_in_W/(m_K)": 32.1}, "notes_on_the_results": {"notes": ["Sound, from the elastic constants by VASP's MS2: in a polycrystal 5.94 km/s lengthwise and 3.35 in shear, from a bulk modulus of 155 GPa, a shear modulus of 85.7 GPa and a density of 7.65 g/cm³. Its acoustic impedance is 45.4 MRayl.", "The three waves' speeds in km/s are 6.17, 3.16 and 3.16 along a. Over all directions they range from 3.16 to 6.17.", "Debye temperature: 434 K, from a mean speed of 3.72 km/s, which is over the single crystal's directions and weights the slowest waves most.", "Cahill's model gives 0.95 W/(m K) at 300 K for the conductivity that its lattice would have as a glass, which is roughly the least that it could have.", "Slack's formula gives 32 W/(m K) at 300 K, for 3 atoms in the primitive cell and a Grüneisen parameter of 1.59, which is only guessed from Poisson's ratio, 0.27. No scattering of phonons was calculated."]}, "run_times": {"this_calculation": ["The learned potential PET-OMat, finite-difference Hessian to precondition DFT's relaxation, 2 runs (3 atoms): 9 to 10 s each on 4 vCPUs (Intel Xeon).", "VASP, MS2 relaxation in a fixed cell for the elastic constants, 2 runs (3 atoms, 7×7×7 k-mesh, 3 steps): 6.5 to 6.6 min each on 4 vCPUs (AMD EPYC).", "Together these used 54 vCPU-minutes."]}}